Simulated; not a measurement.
{"formula": "C18H18CuN8O16", "space_group": "P-1", "property": "Bader charges", "method": {"name": "r²SCAN+rVV10, with Bader's analysis of the density", "program": "our DFT code", "known_error": "In our tests on over 100 crystals, our DFT code's and VASP's mean charges of an element differed by 0.01 e in the median, and by about 0.3 e at most, in perchlorates, where our DFT code's match a calculation with all the electrons."}, "notes": ["Sites are numbered by element in the order of the structure's list, and are given only where an element's atoms differ by 0.05 e or more.", "A Bader charge is not an oxidation state: in a salt it's usually smaller, and in an alloy it also counts how the atoms share the space.", "Our own script averages the atoms' charges, and gives any maximum of the density on a bond between two like atoms of a non-metal or metalloid to those atoms.", "The remaining notes are on the crystal's structure and ground state.", "Without a U, the gap in r²SCAN+rVV10 of a compound with moments on an open d shell can be several times too narrow.", "r²SCAN+rVV10 can choose the wrong magnetic order, or give one to a crystal that really has none."], "caution": "The crystal's structure or ground state is in some doubt; see the notes after the results.", "structure": {"cell": {"a": 7.924, "b": 8.18, "c": 9.373, "alpha": 74.74, "beta": 91.36, "gamma": 87.44}, "sites": [["Cu", "1a", 0, 0, 0], ["C", "2i", 0.0572, 0.2825, 0.7502], ["C", "2i", 0.109, 0.1897, 0.6461], ["C", "2i", 0.1092, 0.4541, 0.7129], ["C", "2i", 0.2052, 0.524, 0.5954], ["C", "2i", 0.207, 0.2577, 0.527], ["C", "2i", 0.2536, 0.4236, 0.5023], ["C", "2i", 0.3338, 0.856, 0.9929], ["C", "2i", 0.4043, 0.3065, 0.0054], ["C", "2i", 0.4861, 0.0522, 0.2136], ["O", "2i", 0.019, 0.7742, 0.1311], ["O", "2i", 0.0553, 0.0349, 0.2546], ["O", "2i", 0.0854, 0.4318, 0.1582], ["O", "2i", 0.1409, 0.929, 0.5982], ["O", "2i", 0.1763, 0.6344, 0.8536], ["O", "2i", 0.2291, 0.9785, 0.9383], ["O", "2i", 0.3781, 0.648, 0.3489], ["O", "2i", 0.4302, 0.3969, 0.3184], ["N", "2i", 0.0624, 0.0169, 0.6648], ["N", "2i", 0.0631, 0.5598, 0.8111], ["N", "2i", 0.3597, 0.4936, 0.3814], ["N", "2i", 0.4765, 0.8357, 0.9296], ["H", "2i", 0.2442, 0.6527, 0.577], ["H", "2i", 0.2439, 0.1823, 0.4528], ["H", "2i", 0.3111, 0.7626, 0.0965], ["H", "2i", 0.2791, 0.2588, -0.0022], ["H", "2i", 0.3496, 0.0481, 0.2225], ["H", "2i", 0.3981, 0.3935, 0.0754], ["H", "2i", 0.4441, 0.3723, 0.8957], ["H", "2i", 0.459, 0.0747, 0.7769], ["H", "2i", 0.4611, 0.8997, 0.6976]], "relaxed_in": "r²SCAN+rVV10", "starting_structure": "a measured one from the Crystallography Open Database"}, "values": {"mean_charges_e": {"Cu": 1.3, "C": 0.44, "O": -0.67, "N": -0.06, "H": 0.1}, "charges_of_unlike_sites_e": {"C1": 0.95, "C2": 0.28, "C3": 0.23, "C4": 0.06, "C5": 0.05, "C6": 0.31, "C7": 1.49, "C8": 0.32, "C9": 0.31, "O1": -1.18, "O2": -0.51, "O3": -0.46, "O4": -0.5, "O5": -0.46, "O6": -1.22, "O7": -0.51, "O8": -0.49, "N1": 0.35, "N2": 0.4, "N3": 0.32, "N4": -1.31, "H1": 0.17, "H2": 0.16, "H3": 0.15, "H4": 0.06, "H5": 0.08, "H6": 0.08, "H7": 0.07, "H8": 0.07, "H9": 0.07}, "mean_basin_volumes_Å3": {"Cu": 10.2, "C": 8.7, "O": 15.1, "N": 7.7, "H": 5.8}}, "ground_state": {"method": "r²SCAN+rVV10", "program": "our DFT code", "energy_above_hull_meV_per_atom": 515, "magnetic_order": "ferromagnetic", "kind_of_order_is_decided_in_this_method": false}, "notes_on_the_results": {"notes": ["The basins leave out 2% of the cell, where the density is under 0.001 electrons per bohr³.", "The remaining notes are on the crystal's structure and ground state.", "Its volume ends 8% smaller than in the measured structure from which it began. The calculation leaves out thermal and zero-point expansion.", "The magnetic order is undecided, since the lowest states are too close to rank with confidence. The spins lie 7.9 Å or more apart and hardly couple, so they would be paramagnetic at all but the lowest temperatures."]}, "run_times": {"this_property": ["Our DFT code, r²SCAN+rVV10 single point with Bader charges (61 atoms, 80 k-points, spin-polarised): 2.4 min on 16 vCPUs (AMD EPYC)."]}}